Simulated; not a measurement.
{"formula": "AlTa7N8", "space_group": "Fm-3m", "property": "dilute substitutional solute", "of": {"solute": "Cr"}, "method": {"name": "r²SCAN supercell, relaxed in a fixed cell and corrected for its strain", "program": "dft", "known_error": "In pure non-magnetic metals, plain r²SCAN missed 22 measured heats of solution by 0.13 eV on average and up to 0.5, 32 changes of volume by 0.6 Å³ and up to 3.8, with transition metals' the worst, and 18 bindings with a vacancy by 0.07 eV and up to 0.2, and all three heats at saturation were 0.3 to 0.7 eV too high; no compound was checked."}, "notes": ["One atom of Cr took the place of one of Ta or Al or N in a supercell of 96 atoms that repeats every 10.7 Å, and the atoms were relaxed in the fixed cell. Each of five unlike sites was calculated.", "No site between the atoms was calculated. Each relaxation kept its starting symmetry, so a lower form with less would have been missed. Zero-point motion and the entropy of vibrations are left out.", "An element's sites are numbered in the order in which the structure lists them.", "The values leave out spin–orbit coupling."], "values": {"heat_of_solution_from_its_element_eV": null, "heat_of_solution_at_saturation_eV": null, "change_of_volume_Å3_per_solute_atom": null}, "structure": {"cell": {"a": 8.722}, "sites": [["Al", "4a", 0, 0, 0], ["Ta", "4b", 0.5, 0.5, 0.5], ["Ta", "24d", 0, 0.25, 0.25], ["N", "8c", 0.25, 0.25, 0.25], ["N", "24e", 0.2285, 0, 0]], "relaxed_in": "r²SCAN", "starting_structure": "an ordered model of a disordered alloy, made by putting other elements into a structure from the Materials Project or the Crystallography Open Database and relaxing it with the learned potential PET-OMat"}, "ground_state": {"method": "r²SCAN", "program": "dft", "energy_above_hull_meV_per_atom": 373, "magnetic_order": "none"}, "notes_on_the_results": {"notes": ["With the Cr on Ta2, a check fails. The crystal itself has a lower form, into which the defect lets it relax. With the atom put back, the supercell of 96 atoms relaxes to 15 meV per atom under the crystal, or 1.46 eV in all. There Ta has moved furthest, by 0.19 Å, and to within 0.1 Å the space group is C2/m. With the Cr on Al, a check fails. The crystal itself has a lower form, into which the defect lets it relax. With the atom put back, the supercell of 96 atoms relaxes to 15 meV per atom under the crystal, or 1.46 eV in all. There Ta has moved furthest, by 0.19 Å, and to within 0.1 Å the space group is C2/m. With the Cr on Ta1, a check fails. The crystal itself has a lower form, into which the defect lets it relax. With the atom put back, the supercell of 96 atoms relaxes to 22 meV per atom under the crystal, or 2.07 eV in all. There Ta has moved furthest, by 0.22 Å, and to within 0.1 Å the space group is C2/m. The electrons or holes that it frees crowd the bands of so small a supercell, which can make its energy far too high. So the numbers below are only as calculated, and none counts as a value.", "Its heat of solution on Ta2 is −1.18 eV, counted from antiferromagnetic bcc Cr (space group Im-3m), so dissolving it gives off heat. That is for the growth of the host that favours the solute most, with a chemical potential, counted from the element at 0 K, of −1.69 eV for Ta, in equilibrium with N₂ gas at 1000 K and 1 bar and solid AlN from the Materials Project. It would be −1.10 eV on Al, −0.97 eV on Ta1, 3.85 eV on N1 and 4.78 eV on N2, in the growth that favours each. So those differences aren't site preferences. In a growth in which the host is poorest in Ta, the Cr prefers the site of Ta2 to that of Al by 0.08 eV. In a growth in which the host is poorest in Al, the Cr prefers the site of Ta2 to that of Al by 0.08 eV. In a growth in which the host is poorest in N, the Cr prefers the site of Ta2 to that of Al by 0.08 eV. At saturation the heat on Ta2 is −0.48 eV, with chemical potentials, counted from the elements at 0 K, of −0.69 eV for Cr and −1.69 eV for Ta, in equilibrium with solid AlN from the Materials Project and solid CrN from the Materials Project. With little or no cost even then, it may dissolve far beyond the dilute limit, or form a compound that isn't listed. The host lies 373 meV per atom above its competing phases, which set the chemical potentials. Its own atoms' are on average that much higher, and one element's may be several times that, which would shift the heats. r²SCAN puts the magnetic metal Cr too low in energy beside many of its compounds, so a heat that is counted from it may be some tenths of an eV too high, above all where the solute loses its moment.", "Relaxing moves the nearest atoms: 6 N by 0.08 Å inwards on average. By the cell's stress and the host's bulk modulus, each atom of Cr would shrink the crystal by 3.6 Å³, or 35% of a mean atom's volume. The Cr has a moment of 2.22 μB. A real solute's may fluctuate or be screened, which this calculation can't show, and its size and heat depend on it. The cell has a net moment of 2.62 μB, along the solute's.", "With the Cr on N1, a check fails. The crystal itself has a lower form, into which the defect lets it relax. With the atom put back, the supercell of 96 atoms relaxes to 35 meV per atom under the crystal, or 3.34 eV in all. There N has moved furthest, by 0.40 Å, and to within 0.1 Å the space group is Cm. The electrons or holes that it frees crowd the bands of so small a supercell, which can make its energy far too high. With the Cr on N2, a check fails. The crystal itself has a lower form, into which the defect lets it relax. With the atom put back, the supercell of 96 atoms relaxes to 37 meV per atom under the crystal, or 3.55 eV in all. There N has moved furthest, by 0.35 Å, and to within 0.1 Å the space group is Cm. The electrons or holes that it frees crowd the bands of so small a supercell, which can make its energy far too high. That bears on no value, but does on any figure above for that site or pair."]}, "run_times": {"this_property": ["Choice of a supercell: 2 s on 16 vCPUs (AMD EPYC).", "r²SCAN single point, 18 runs: from 46 s (16 atoms, 960 k-points) to 7.2 min (96 atoms, 160 k-points, spin-polarised) on 16 vCPUs (AMD EPYC), summing to 61 min.", "r²SCAN relaxation in a fixed cell, 17 runs (96 atoms, 3×3×3 k-mesh): from 76 s (10 steps) to 24 min (spin-polarised, 33 steps) on 16 vCPUs (AMD EPYC), summing to 2.1 h.", "Together these used 50 vCPU-hours.", "Its runs, timed or not, include those on the perfect crystal, but not any shared ones behind its elements' energies and its competing phases."]}}